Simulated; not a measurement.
{"formula": "Sr2Au7Sn", "space_group": "P-4m2", "property": "Mössbauer parameters", "of": {"nucleus": "119Sn"}, "method": {"name": "r²SCAN", "program": "dft", "known_error": "In our tests its isomer shifts missed 27 measured ones by 0.12 mm/s on average, and its splittings were typically a quarter off, and too large for tin(II)."}, "notes": ["The parameters are for atoms at rest. Velocities are for the γ ray of 23.87 keV. The splitting has the sign of eQVzz, for the excited level's tabulated quadrupole moment Q of −132 mb (Stone, IAEA, INDC(NDS)-0833, 2021).", "The isomer shift is against CaSnO₃ or SnO₂, from the density at the nucleus by a straight line that is fitted to the measured shifts of 27 sites. How well it ranks similar crystals hasn't been tested.", "Spin–orbit coupling is left out, which can move the gradients at and beside Au and Sn. In our tests it moved some heavy elements' by next to nothing, and Bi's in Bi₂Se₃ by over half."], "values": {"sites": {"Sn": {"isomer_shift_mm_per_s": 2.14, "quadrupole_splitting_mm_per_s": 1.09, "Vzz_1e21_V_per_m2": -13.2, "asymmetry": 0, "Vzz_axis": "along c"}}}, "structure": {"cell": {"a": 4.266, "c": 12.723}, "sites": [["Sr", "2g", 0, 0.5, 0.237], ["Au", "1a", 0, 0, 0], ["Au", "1b", 0.5, 0.5, 0], ["Au", "1c", 0.5, 0.5, 0.5], ["Au", "2g", 0, 0.5, 0.6483], ["Au", "2g", 0, 0.5, 0.8575], ["Sn", "1d", 0, 0, 0.5]], "relaxed_in": "r²SCAN", "starting_structure": "a calculated one from the Alexandria database"}, "ground_state": {"method": "r²SCAN", "program": "dft", "energy_above_hull_meV_per_atom": 40, "magnetic_order": "none"}, "notes_on_the_results": {"notes": ["By Löwdin's projections, Sn's valence shell holds 1.63 s and 2.89 p electrons, of which the p orbital along the axis of Vzz holds 1.07 electrons, and the two across it 0.91 each on average. These counts move charge from anions to cations, so they compare only between sites with like neighbours, and to about 0.03 electron. In our tests an imbalance of under 0.2 electron followed the gradient poorly. In a few test crystals an s electron was worth about +3.6 mm/s of shift, and a p electron −0.4."]}, "run_times": {"this_property": ["r²SCAN single point with electric field gradients, 2 runs (10 atoms): 19 s (864 k-points) and 32 s (1,800 k-points) on 16 vCPUs (AMD EPYC).", "r²SCAN single point (10 atoms, 384 k-points): 46 s on 4 vCPUs (AMD EPYC).", "Together these used 17 vCPU-minutes."]}}